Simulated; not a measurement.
{"conductor": "Ir (fcc)", "space_group": "Fm-3m (225)", "shape": "a free-standing (111) film", "atoms_in_the_bare_cut's_repeat": "Ir4", "nominal_thickness_nm_at_r²SCAN's_lattice": 0.89, "series": ["The (111) films of Ir (fcc)"], "about": "The ballistic conductance counts the channels that are open along the current, with the atoms at rest. It's the most that this perfect periodic structure could pass, with ideal contacts, and isn't a resistivity: a real line conducts far less once it's longer than a mean free path, and roughness can scatter its surface's states most.", "method": "Plane-wave PAW DFT in VASP, in r²SCAN, PBEsol, RPBE and PBEsol+SOC, at 450 eV, with the datasets Ir, about 15 Å of vacuum and no dipole correction. The structure is r²SCAN's, and in PBEsol and RPBE it's scaled evenly to that method's own bulk volume, without being relaxed again. PBEsol+SOC adds spin–orbit coupling to PBEsol's converged potential, without further self-consistency. The self-consistent run, which gives the work function, has a Gaussian smearing of 0.06 eV, and k-points that span 60 Å or more. In its fixed potential we took the bands and their slopes at 1170 k-points in r²SCAN, on a mesh that is 3 times as fine near the Fermi level. Our own script then continued each level linearly across its cell of that mesh, found the chemical potential at 300 K, and averaged the number of open channels over the electrons' energies. The bulk's values are calculated likewise, along the same direction. The nominal thickness is that of a layer that holds the conductor's atoms at the bulk's mean volume for an atom. The excess energy is at 0 K, over as much of the bulk crystal as its atoms make. 1 fΩ m² is 10⁻¹⁵ Ω m², and one quantum is 77.5 µS.", "structure_found_by": "It's a flat cut through the crystal. It keeps r²SCAN's bulk lattice along its plane, in the shortest repeat. PBEsol relaxed all its atoms, both as cut and from a shaken start with no symmetry. The shaken one ended no lower, to within 4 meV, so r²SCAN then relaxed the other. Longer repeats and other packings weren't searched, so it needn't be the lowest form, and a real film might reconstruct or break up. r²SCAN's relaxation has 0.1 eV of smearing, and k-points that span 40 Å or more. With those it also tried a start with parallel moments and one with mixed signs. No moment of 0.1 μB stayed that lowers the cell by 3 meV, so the final runs start with no spin.", "tests": "Our sums gave free electrons' exact conductance within 1% in one, two and three dimensions, but they can miscount at a node or a small gap, usually upwards, unless the mesh there is very fine. Several metals' bulk conductances are within about 1% of those that a second code, our DFT code, gave by another method, and CoSi's and CuAl2's within 3%. A finer mesh moved most tested bulks' by at most about 1%. In seven films, of Cu, Ru, Mo, NiAl, MoP, CoSi and NbAs, a cutoff of 600 eV, 5 Å more vacuum, denser k-points or a finer mesh for the bands moved r²SCAN's conductance by at most 1.1%, its excess energy by 0.4% and its work function by 0.03 eV (0.7%). ", "lab_check": "The conductance hasn't been checked against measurements. The work functions missed our check, on 24 clean faces of ten elements, in films of 1.5 nm or more, against Derry, Kern and Worth's recommended values (as arXiv:1902.07811 quotes them). On average r²SCAN's were 0.28 eV (5.9%) off, PBEsol's 0.20 eV (4.2%) and RPBE's 0.41 eV (8.7%), mostly too low, where our mark was 5%. Their changes between faces were 38 to 43% off, against a mark of 35%, though about 89% had the right sign.", "results": {"r²SCAN": {"ballistic_conductance_along": {"[10-1]": {"in_quanta_of_2e2_over_h_per_nm_of_width": 19.7, "per_area_of_the_cross_section_per_fOhm_m2": 1.71, "the_bulk's_per_fOhm_m2": 2.01, "over_the_bulk's": 0.853, "quanta_with_the_chemical_potential_shifted_by_eV": {"-0.2": 20.9, "-0.1": 20.3, "+0.1": 19.7, "+0.2": 19.4}, "conductivity_over_the_bulk's_if_all_states_had_one_lifetime": 0.666}, "[1-21]": {"in_quanta_of_2e2_over_h_per_nm_of_width": 18.8, "per_area_of_the_cross_section_per_fOhm_m2": 1.64, "the_bulk's_per_fOhm_m2": 1.99, "over_the_bulk's": 0.824, "quanta_with_the_chemical_potential_shifted_by_eV": {"-0.2": 20.0, "-0.1": 19.4, "+0.1": 18.7, "+0.2": 18.5}, "conductivity_over_the_bulk's_if_all_states_had_one_lifetime": 0.666}}, "density_of_states_at_the_chemical_potential_per_eV_and_atom_of_the_conductor": 1.01, "the_bulk's_density_of_states": 0.876, "work_function_eV": 5.56, "excess_energy_eV_per_atom": 0.495, "excess_energy_per_nominal_surface_J_m2": 2.47}, "PBEsol": {"lengths_scaled_by": 0.9951, "ballistic_conductance_along": {"[10-1]": {"in_quanta_of_2e2_over_h_per_nm_of_width": 19.3, "per_area_of_the_cross_section_per_fOhm_m2": 1.69, "the_bulk's_per_fOhm_m2": 2.04, "over_the_bulk's": 0.826, "quanta_with_the_chemical_potential_shifted_by_eV": {"-0.2": 20.7, "-0.1": 19.9, "+0.1": 19.4, "+0.2": 19.6}, "conductivity_over_the_bulk's_if_all_states_had_one_lifetime": 0.654}, "[1-21]": {"in_quanta_of_2e2_over_h_per_nm_of_width": 18.5, "per_area_of_the_cross_section_per_fOhm_m2": 1.62, "the_bulk's_per_fOhm_m2": 2.02, "over_the_bulk's": 0.801, "quanta_with_the_chemical_potential_shifted_by_eV": {"-0.2": 19.8, "-0.1": 19.1, "+0.1": 18.5, "+0.2": 18.7}, "conductivity_over_the_bulk's_if_all_states_had_one_lifetime": 0.654}}, "density_of_states_at_the_chemical_potential_per_eV_and_atom_of_the_conductor": 0.951, "the_bulk's_density_of_states": 0.895, "work_function_eV": 5.66, "excess_energy_eV_per_atom": 0.522, "excess_energy_per_nominal_surface_J_m2": 2.63}, "RPBE": {"lengths_scaled_by": 1.0091, "ballistic_conductance_along": {"[10-1]": {"in_quanta_of_2e2_over_h_per_nm_of_width": 19.4, "per_area_of_the_cross_section_per_fOhm_m2": 1.68, "the_bulk's_per_fOhm_m2": 1.99, "over_the_bulk's": 0.842, "quanta_with_the_chemical_potential_shifted_by_eV": {"-0.2": 20.7, "-0.1": 19.9, "+0.1": 19.6, "+0.2": 19.3}, "conductivity_over_the_bulk's_if_all_states_had_one_lifetime": 0.663}, "[1-21]": {"in_quanta_of_2e2_over_h_per_nm_of_width": 18.7, "per_area_of_the_cross_section_per_fOhm_m2": 1.61, "the_bulk's_per_fOhm_m2": 1.98, "over_the_bulk's": 0.815, "quanta_with_the_chemical_potential_shifted_by_eV": {"-0.2": 19.8, "-0.1": 19.1, "+0.1": 18.7, "+0.2": 18.5}, "conductivity_over_the_bulk's_if_all_states_had_one_lifetime": 0.663}}, "density_of_states_at_the_chemical_potential_per_eV_and_atom_of_the_conductor": 1.08, "the_bulk's_density_of_states": 0.967, "work_function_eV": 5.38, "excess_energy_eV_per_atom": 0.416, "excess_energy_per_nominal_surface_J_m2": 2.04}, "PBEsol+SOC": {"lengths_scaled_by": 0.9951, "ballistic_conductance_along": {"[10-1]": {"in_quanta_of_2e2_over_h_per_nm_of_width": 17.9, "per_area_of_the_cross_section_per_fOhm_m2": 1.57, "the_bulk's_per_fOhm_m2": 1.94, "over_the_bulk's": 0.807, "quanta_with_the_chemical_potential_shifted_by_eV": {"-0.2": 19.8, "-0.1": 18.8, "+0.1": 17.8, "+0.2": 17.8}, "conductivity_over_the_bulk's_if_all_states_had_one_lifetime": 0.619}, "[1-21]": {"in_quanta_of_2e2_over_h_per_nm_of_width": 17.2, "per_area_of_the_cross_section_per_fOhm_m2": 1.51, "the_bulk's_per_fOhm_m2": 1.92, "over_the_bulk's": 0.785, "quanta_with_the_chemical_potential_shifted_by_eV": {"-0.2": 19.0, "-0.1": 17.9, "+0.1": 17.3, "+0.2": 17.4}, "conductivity_over_the_bulk's_if_all_states_had_one_lifetime": 0.619}}, "density_of_states_at_the_chemical_potential_per_eV_and_atom_of_the_conductor": 0.908, "the_bulk's_density_of_states": 0.91}}, "agreement_on_the_conductance_per_area": {"[10-1]": {"range_across_methods_as_percent_of_their_mean": 9, "it_is": "below the bulk's in every method"}, "[1-21]": {"range_across_methods_as_percent_of_their_mean": 8, "it_is": "below the bulk's in every method"}}, "inside_the_film": {"about": "In r²SCAN. The shares of the conductance along [10-1] weigh each state by its projections on the atoms' spheres, which favour d orbitals.", "layers": 4, "spacings_of_the_top_layers_in_the_bulk_and_here_A": [[2.224, 2.184], [2.224, 2.195], [2.224, 2.184]], "percent_of_the_conductance_by_layer_from_the_top": [["Ir", 27.0], ["Ir", 23.0], ["Ir", 23.0], ["Ir", 27.0]]}, "structure_in_r²SCAN": {"repeat_A": [[2.724, 0.0, 0.0], [1.362, 2.3591, 0.0]], "currents'_directions": {"[10-1]": [1.0, 0.0, 0.0], "[1-21]": [0.0, -1.0, 0.0]}, "atoms_A": [["Ir", 0.0, 0.0, 7.568], ["Ir", 2.724, 1.573, 9.752], ["Ir", 1.362, 0.786, 11.948], ["Ir", 0.0, 0.0, 14.132]]}, "run_times": ["r²SCAN relaxation of a bulk crystal, in VASP, 2 runs (1 atoms): 13 to 29 s each on 16 vCPUs (AMD EPYC).", "r²SCAN bands of a bulk crystal, in VASP (1 atoms): 200 s on 16 vCPUs (AMD EPYC).", "PBEsol relaxation of a bulk crystal, in VASP, 2 runs (1 atoms): 6 to 26 s each on 16 vCPUs (AMD EPYC).", "PBEsol bands of a bulk crystal, in VASP (1 atoms): 95 s on 16 vCPUs (AMD EPYC).", "RPBE relaxation of a bulk crystal, in VASP, 2 runs (1 atoms): 7 to 15 s each on 16 vCPUs (AMD EPYC).", "RPBE bands of a bulk crystal, in VASP (1 atoms): 379 s on 16 vCPUs (AMD EPYC).", "PBEsol bands with spin–orbit coupling of a bulk crystal, in VASP (1 atoms): 740 s on 16 vCPUs (AMD EPYC).", "PBEsol relaxation of a film, in VASP, 2 runs (4 atoms): 21 to 97 s each on 16 vCPUs (AMD EPYC, Intel Xeon).", "r²SCAN relaxation of a film, in VASP (4 atoms): 138 s on 16 vCPUs (AMD EPYC).", "r²SCAN single point of a film, in VASP, 2 runs (4 atoms): 134 to 141 s each on 16 vCPUs (AMD EPYC).", "r²SCAN bands of a film, in VASP (4 atoms): 1,196 s on 16 vCPUs (AMD EPYC).", "r²SCAN single point of a bulk crystal, in VASP (1 atoms): 42 s on 16 vCPUs (AMD EPYC).", "PBEsol bands of a film, in VASP (4 atoms): 597 s on 16 vCPUs (AMD EPYC).", "PBEsol single point of a bulk crystal, in VASP (1 atoms): 28 s on 16 vCPUs (Intel Xeon).", "RPBE bands of a film, in VASP (4 atoms): 459 s on 16 vCPUs (AMD EPYC).", "RPBE single point of a bulk crystal, in VASP (1 atoms): 20 s on 16 vCPUs (Intel Xeon).", "PBEsol bands with spin–orbit coupling of a film, in VASP (4 atoms): 1,867 s on 16 vCPUs (AMD EPYC)."]}